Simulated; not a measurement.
{"formula": "GdScV2O8", "space_group": "I-4m2", "property": "refractive index and optical absorption", "method": {"name": "r²SCAN by independent particles, moved to HSE06's gap, without excitons, local fields, phonons or spin–orbit coupling", "program": "dft", "known_error": "We have no test on magnets, and in our tests on 54 other crystals with direct gaps over 1.2 eV, it missed the refractive index measured below the gap by 3% on average."}, "notes": ["In a magnet one shift for all transitions is crude, and those within an ion's own shell, which colour many such crystals, are missing. r²SCAN misplaces the f levels of Gd, so the transitions from or to them are unreliable.", "The onsets share the error of HSE06's gap. In our tests on 35 oxides of early transition metals to which it gave over 4 eV, HSE06's gap was always wider than the measured one, mostly an edge of absorption, by 1.0 eV on average.", "The remaining notes are on the crystal's structure and ground state.", "In a wide-gap oxide of Ti, V, Nb, Ta, Mo or W, the gap in r²SCAN is typically 0 to 15% below the measured edge of absorption, by our tests.", "r²SCAN can choose the wrong magnetic order, or give one to a crystal that really has none."], "caution": "The crystal's structure or ground state is in some doubt; see the notes after the results.", "structure": {"cell": {"a": 7.018, "c": 6.208}, "sites": [["Gd", "2a", 0, 0, 0], ["Sc", "2c", 0, 0.5, 0.25], ["V", "2b", 0, 0, 0.5], ["V", "2d", 0, 0.5, 0.75], ["O", "8i", 0.1924, 0, 0.6695], ["O", "8i", 0.3192, 0, 0.0678]], "relaxed_in": "r²SCAN", "starting_structure": "a calculated one, made by putting other elements into a structure from the Materials Project or the Crystallography Open Database and relaxing it with the learned potential PET-OMat"}, "values": {"refractive_index_at_long_wavelengths": 2.11, "electronic_permittivity": 4.43, "refractive_index_at_589_nm": 2.17, "refractive_index_at_589_nm_by_polarisation": {"across c": 2.1, "along c": 2.29}, "birefringence_at_long_wavelengths": 0.173, "birefringence_at_589_nm": 0.189, "abbe_number": 26, "onset_of_direct_absorption_at_1_per_μm_eV": 4.65, "onset_above_band_gap_eV": 0.36, "onset_of_direct_absorption_at_10_per_μm_eV": 5.1, "direct_absorption_at_589_nm_per_μm": 0, "efficiency_of_an_ideal_solar_cell_0.5_μm_thick_by_direct_absorption_percent": 0.0}, "ground_state": {"method": "r²SCAN", "program": "dft", "energy_above_hull_meV_per_atom": 26, "magnetic_order": "ferromagnetic", "kind_of_order_is_decided_in_this_method": false}, "notes_on_the_results": {"notes": ["Every transition is moved up by 1.15 eV, which makes the least direct gap 4.29 eV, as in HSE06. That is also its band gap.", "The transition across r²SCAN's least direct gap, at Γ, is forbidden or nearly so: its Kane energy 2|p|²/m is under 0.01 eV. The first transition at that point whose mean Kane energy is 1 eV or more lies 0.43 eV higher.", "Direct absorption that is under 1 per μm, but can still matter in a thick piece, begins at the least direct gap of 4.29 eV.", "The polarisations' onsets lie close together: their spread, from where one reaches 1 per μm to where all do, is 0.06 eV.", "Up to 11 eV, the mean ε₂, smoothed by 0.1 eV, has peaks of 6.4 at 5.5 eV and 7.5 at 8.1 eV.", "The remaining notes are on the crystal's structure and ground state.", "The magnetic order is undecided, since the lowest states are too close to rank with confidence."]}, "run_times": {"this_property": ["HSE06 single point (12 atoms, 32 k-points, spin-polarised): 9 s on 16 vCPUs (AMD EPYC).", "r²SCAN single point with independent-particle optics (12 atoms, 256 k-points, 117 bands, k·p interpolation between the k-points, spin-polarised): 3.6 min on 4 vCPUs (Intel Xeon).", "r²SCAN single point with independent-particle optics (12 atoms, 256 k-points, 1 k-point for the optics, 46 empty bands, spin-polarised): 2.8 min on 4 vCPUs (Intel Xeon).", "Together these used 28 vCPU-minutes."]}}